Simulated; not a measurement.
{"formula": "BaCaZn2", "space_group": "Amm2", "property": "Bader charges", "method": {"name": "r²SCAN, with Bader's analysis of the density", "program": "our DFT code", "known_error": "In our tests on over 100 crystals, our DFT code's and VASP's mean charges of an element differed by 0.01 e in the median, and by about 0.3 e at most, in perchlorates, where our DFT code's match a calculation with all the electrons."}, "notes": ["A Bader charge is not an oxidation state: in a salt it's usually smaller, and in an alloy it also counts how the atoms share the space.", "Our own script averages the atoms' charges, and gives any maximum of the density on a bond between two like atoms of a non-metal or metalloid to those atoms.", "Electrons between the atoms, as in an electride, count as an atom's unless the density has a maximum there."], "caution": "The crystal's structure or ground state is in some doubt; see the notes after the results.", "values": {"mean_charges_e": {"Ba": 1.03, "Ca": 1.25, "Zn": -1.14}, "mean_basin_volumes_Å3": {"Ba": 33.5, "Ca": 19.8, "Zn": 36.0}}, "structure": {"cell": {"a": 4.599, "b": 4.642, "c": 11.74}, "sites": [["Ba", "2a", 0, 0, 0], ["Ca", "2b", 0.5, 0, 0.2837], ["Zn", "2a", 0, 0, 0.7098], ["Zn", "2b", 0.5, 0, 0.6116]], "relaxed_in": "r²SCAN", "starting_structure": "a calculated one from the Alexandria database"}, "ground_state": {"method": "r²SCAN", "program": "our DFT code", "energy_above_hull_meV_per_atom": 54, "magnetic_order": "ferromagnetic", "kind_of_order_is_decided_in_this_method": false}, "notes_on_the_results": {"notes": ["The remaining notes are on the crystal's structure and ground state.", "The magnetic order is undecided, since no order with opposed spins was tried. DFT often gives a metal weak moments that the real one lacks, so this one's may not be real."]}, "run_times": {"this_property": ["Our DFT code, r²SCAN single point with Bader charges (4 atoms, 1,600 k-points, spin-polarised): 34 s on 16 vCPUs (AMD EPYC)."]}}